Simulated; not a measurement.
{"formula": "Cs2NaVO4", "space_group": "P2_1/m", "property": "refractive index and optical absorption", "method": {"name": "r²SCAN by independent particles, moved to HSE06's gap, without excitons, local fields, phonons or spin–orbit coupling", "program": "dft", "known_error": "In our tests on 54 crystals with direct gaps over 1.2 eV, it missed the refractive index measured below the gap by 3% on average, while Abbe numbers were about a quarter too high, and absorption near the edge was often only half the measured."}, "notes": ["The onsets share the error of HSE06's gap. In our tests on 35 oxides of early transition metals to which it gave over 4 eV, HSE06's gap was always wider than the measured one, mostly an edge of absorption, by 1.0 eV on average.", "Coordinates of k are in the reciprocal axes of the conventional cell.", "The remaining notes are on the crystal's structure and ground state.", "In a chromate or an alkali metal's vanadate, the gap in r²SCAN can be too wide, as four were by 15 to 23% in our tests."], "values": {"refractive_index_at_long_wavelengths": 1.78, "electronic_permittivity": 3.16, "refractive_index_at_589_nm": 1.81, "refractive_index_at_589_nm_by_polarisation": {"along b": 1.8, "at 8° from a": 1.81, "nearly perpendicular to the ab plane": 1.82}, "birefringence_at_long_wavelengths": 0.02, "birefringence_at_589_nm": 0.022, "abbe_number": 35, "onset_of_direct_absorption_at_1_per_μm_eV": 5.67, "onset_above_band_gap_eV": 0.09, "onset_of_direct_absorption_at_10_per_μm_eV": 5.72, "direct_absorption_at_589_nm_per_μm": 0, "efficiency_of_an_ideal_solar_cell_0.5_μm_thick_by_direct_absorption_percent": 0.0}, "structure": {"cell": {"a": 6.054, "b": 6.164, "c": 8.32, "beta": 92.99}, "sites": [["Cs", "2e", 0.1545, 0.25, 0.1829], ["Cs", "2e", 0.6996, 0.25, 0.4883], ["Na", "2e", 0.6291, 0.25, 0.9743], ["V", "2e", 0.2063, 0.25, 0.7594], ["O", "2e", 0.1987, 0.25, 0.5538], ["O", "2e", 0.9403, 0.25, 0.8229], ["O", "4f", 0.3462, 0.0251, 0.8328]], "relaxed_in": "r²SCAN", "starting_structure": "a measured one from the Crystallography Open Database"}, "ground_state": {"method": "r²SCAN", "program": "dft", "energy_above_hull_meV_per_atom": 0, "magnetic_order": "none"}, "notes_on_the_results": {"notes": ["Every transition is moved up by 1.21 eV, which makes the least direct gap 5.67 eV, as in HSE06. The band gap in HSE06 is 5.58 eV, and without phonons nothing is absorbed between the two.", "The transition across r²SCAN's least direct gap, at a point near k = (0.5, 0.42, 0), is weak: its Kane energy 2|p|²/m is 0.29 eV, as a mean over polarisations. Several states lie at each end, and the Kane energy is summed over those at one end. The first transition at that point whose mean Kane energy is 1 eV or more lies 1.63 eV higher. But absorption is strong just above that gap, so the transition across the least direct gap doesn't describe the edge.", "The polarisations' onsets lie close together: their spread, from where one reaches 1 per μm to where all do, is 0.07 eV.", "Up to 13 eV, the mean ε₂, smoothed, has peaks of 4.9 at 6.0 eV, 2.6 at 7.1 eV, 5.1 at 9.0 eV and 1.6 at 12.1 eV."]}, "run_times": {"this_property": ["HSE06 single point with band energies (16 atoms, 18 k-points, bands at 9 k-points): 19 s on 16 vCPUs (AMD EPYC).", "r²SCAN single point with independent-particle optics, 2 runs (16 atoms, 60 k-points): 30 s (1 k-point for the optics, 43 empty bands) and 7.1 min (71 empty bands) on 4 vCPUs (AMD EPYC).", "Together these used 35 vCPU-minutes."]}}